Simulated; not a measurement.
{"formula": "Zr2V3Ru", "space_group": "P6_3/mmc", "property": "surface energy and work function", "of": {"face": "(1 0 -1 1)", "termination": "half a plane of Ru, with ZrV at 0.39 Å beneath it as cut"}, "method": {"name": "r²SCAN on a slab", "program": "dft", "known_error": "In our r²SCAN tests on four faces of Fe and Ni, work functions were 0.25 to 1.0 eV too low, and Fe's mean surface energy matched measurement; other magnets' are untested."}, "notes": ["The slab was started in the crystal's magnetic order, and no other was tried at the face.", "The surface stress is rough: in our test on one face of a metal, it went from 0.8 to 1.9 N/m with the mesh and the thickness.", "The moments are sizes, for each element's outermost atoms, however deep those lie. Each is within a sphere whose radius is about 0.4 of its atom's shortest bond, so a change in that bond at the face changes the value by that alone.", "The cut leaves half of one plane on each side, and a face that ends in a whole plane can have very different values.", "The cut breaks 24.2 Zr–V (3.07 Å), 10.1 V–Ru (2.56 Å), 10.1 Zr–Ru (3.09 Å), 10.1 Zr–Zr (3.11 to 3.20 Å) and 8.1 V–V (2.67 Å) bonds per nm², for the two new faces together.", "The slab is bare and stoichiometric. A learned potential (PET-OMat) chose its cut and starting positions, from which r²SCAN relaxed it. A reconstruction may have been missed, and no other thickness was tried.", "The remaining notes are on the crystal's structure and ground state.", "A real form can lie above another if it is made at high pressure or temperature. DFT can also misrank two forms, as r²SCAN puts rutile above anatase, and hcp Co above bcc."], "caution": "The crystal's structure or ground state is in some doubt; see the notes after the results.", "values": {"surface_energy_J_per_m2": 2.51, "work_function_eV": 3.3, "tensile_surface_stress_averaged_over_directions_N_per_m": 2.1, "outer_atoms_move_out_from_slab_middle_A": {"Ru": -0.33}, "moment_within_spheres_of_topmost_atoms_μB": {"V": 2.16}, "their_moment_within_spheres_in_the_crystal_μB": {"V": 0.39}}, "structure": {"cell": {"a": 5.286, "c": 8.177}, "sites": [["Zr", "4f", "1/3", "2/3", 0.0597], ["V", "6h", 0.8314, 0.6628, 0.25], ["Ru", "2a", 0, 0, 0]], "relaxed_in": "r²SCAN", "starting_structure": "a calculated one from the Materials Project", "slab": {"atoms": 72, "thickness_A": 12.0, "surface_cell": {"a": 5.29, "b": 18.74, "gamma": 90.0}}}, "ground_state": {"method": "r²SCAN", "program": "dft", "energy_above_hull_meV_per_atom": 11, "magnetic_order": "antiferromagnetic", "kind_of_order_is_decided_in_this_method": false}, "notes_on_the_results": {"notes": ["Another cut of this face gives 2.53 J/m², as the mean of its two sides.", "The remaining notes are on the crystal's structure and ground state.", "The crystal lies 11 meV per atom above another structure of this formula, one built by analogy with a form of Zr₂V₃Fe, in space group R-3m.", "The magnetic order is undecided, since the lowest states are too close to rank with confidence. DFT often gives a metal weak moments that the real one lacks, so this one's may not be real."]}, "run_times": {"this_property": ["The learned potential PET-OMat, first guess at the structure, which DFT may not use (12 atoms): 10 s on 4 vCPUs (Intel Xeon).", "The learned potential PET-OMat, screening and relaxations of candidate slabs, 3 runs (at most 96 atoms): from 51 s (1 face) to 3.3 min (12 faces) on 16 vCPUs (AMD EPYC), summing to 5.5 min.", "r²SCAN relaxation in a fixed cell, 6 runs (spin-polarised, cell with vacuum): from 2.9 min (36 atoms, 35 k-points, 6 steps) to 13 min (48 atoms, 28 k-points, 16 steps) on 16 vCPUs (AMD EPYC), summing to 43 min.", "r²SCAN single point, 11 runs (spin-polarised): from 51 s (12 atoms, 968 k-points) to 15 min (24 atoms, 528 k-points) on 16 vCPUs (AMD EPYC), summing to 61 min.", "Together these used 29 vCPU-hours.", "These runs were for 6 cuts of its faces together."]}}